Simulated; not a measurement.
{"formula": "HfTiO4", "space_group": "P-1", "property": "core-level shift in X-ray photoemission", "of": {"line": "Hf 4f", "reference": "hafnium, in space group 194"}, "method": {"name": "r²SCAN without spin–orbit coupling, with a core electron taken out of one atom in a supercell of 72 atoms, and the valence electrons relaxed (ΔSCF). Our own script subtracts the reference crystal's result", "program": "VASP 6.6.1, with our DFT code and pydefect 0.10.1 for a charged supercell's images", "known_error": "In our tests on 16 lines of oxides with a gap, 11 shifts were 0.4 to 1.5 eV above the measured ones, by 1.1 on average, and the others, which were Ti's and those of the narrow-gap Bi₂O₂Se, were up to 0.8 below them."}, "notes": ["The hole leaves the supercell charged. The screening part includes a correction of +0.42 eV for its periodic images, with the electrons' permittivity of 5.0 to 5.6 that our DFT code gives in r²SCAN.", "Counted from the valence band's top, as the known error's measurements of such crystals are too, a shift tells as much of that top as of the atom's charge. Counted from the Fermi level, as most spectra are, the line would lie higher by up to that top's real distance from the conduction band. The top is r²SCAN's, whose error differs between kinds of state, so a small shift between two crystals with unlike tops may be the functional's.", "A positive shift is a higher binding energy than the reference's. The initial-state part is from the level's depth in the ground state, and the screening part is positive where the hole is screened less well than in the reference. Satellites, vibrations and surfaces are left out.", "The level's depth is from the crystal's own cell, and the screening part from two runs of the supercell with the same settings, with the hole and without. There the hole's atom is a species of its own, and the others may have softer PAW files.", "The reference was calculated at its measured structure.", "The remaining notes are on the crystal's structure and ground state.", "In a wide-gap oxide of Ti, V, Nb, Ta, Mo or W, the gap in r²SCAN is typically 0 to 15% below the measured edge of absorption, by our tests."], "values": {"binding_energy_from_the_valence_band_top_eV": 14.15, "binding_energy_shift_eV": -0.05, "initial_state_part_eV": -1.84, "screening_part_eV": 1.79, "counted_from": "the valence band's top", "reference_counted_from": "the Fermi level"}, "structure": {"cell": {"a": 4.88, "b": 5.021, "c": 5.354, "alpha": 94.65, "beta": 92.22, "gamma": 94.22}, "sites": [["Hf", "2i", 0.0248, 0.2801, 0.2184], ["Ti", "2i", 0.473, 0.2427, 0.6911], ["O", "2i", 0.218, 0.0831, 0.8826], ["O", "2i", 0.2474, 0.5915, 0.0779], ["O", "2i", 0.2557, 0.524, 0.5628], ["O", "2i", 0.291, 0.0434, 0.3849]], "relaxed_in": "r²SCAN", "starting_structure": "an ordered model of a disordered alloy, made by putting other elements into a structure from the Materials Project or the Crystallography Open Database and relaxing it with the learned potential PET-OMat"}, "ground_state": {"method": "r²SCAN", "program": "our DFT code", "energy_above_hull_meV_per_atom": 16, "magnetic_order": "none"}, "run_times": {"this_property": ["Our DFT code, r²SCAN DFPT permittivity and Born charges with their ground state (12 atoms, 80 k-points, further k-points of its own for the field's response): 7 s on 16 vCPUs (AMD EPYC).", "pydefect, image-charge correction: 2 s on 4 vCPUs (AMD EPYC).", "Its runs, timed or not, include those on its reference."]}}